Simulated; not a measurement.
{"formula": "CaScAu4Al2", "space_group": "R-3m", "property": "optical response and colour of a metal", "method": {"name": "r²SCAN", "program": "dft", "known_error": "In our tests on 21 metals, its reflectance near 633 nm missed the measured one by 4 percentage points in the median, but by 19 to 28 in copper, TiN and AuAl₂, and in an earlier test by 38 in VN."}, "notes": ["The spectrum is that of independent particles, without local fields or spin–orbit coupling. The free electrons' damping isn't calculated, but taken as 0.1 eV. The transitions between bands are smeared by 0.1 eV, and their lifetimes, which would smooth peaks and dips, are left out.", "A reflectance is a flat surface's at normal incidence, and the colour is that of its mirror reflection in daylight. They and ε are means over polarisations. The film is free-standing and has that mean ε, and the sunlight is AM1.5G. The sphere is far smaller than the wavelength, and a value for a range is a mean over photon energy.", "r²SCAN puts the filled d bands of Au too high, so any transitions from them begin too low, in a true metal by some tenths of an eV.", "The lowest plasmon is taken as the first energy at which ε₁ rises through zero with an ε₂ under 2, or under 5 if that zero is sharp. The strongest peak of energy loss can lie far higher. Over 8 eV ε₁ often grazes zero, so the plasmon can be many eV wide, and another zero could have counted. Its energy hasn't been tested against measurement."], "values": {"unscreened_plasma_energy_of_free_electrons_eV": 5.72, "least_unscreened_plasma_energy_over_polarisations_eV": 4.79, "polarisation_of_plasmon_and_onset": "across c", "lowest_plasmon_eV": 12.32, "interband_onset_eV": null, "reflectance_percent": {"450 nm": 53, "550 nm": 60, "633 nm": 68, "650 nm": 68}, "permittivity_at_633_nm": {"ε1": -9.7, "ε2": 12}, "interband_ε2": {"0.5 eV": 57, "0.75 eV": 50, "1 eV": 35, "1.25 eV": 24, "1.5 eV": 18, "2 eV": 11, "3 eV": 7.4, "5 eV": 6.8}, "plasmonic_quality_−ε1/ε2_at_633_nm": 0.83, "colour_CIELAB": {"L*": 82, "a*": 4, "b*": 8, "C*": 9}, "sunlight_absorbed_by_an_opaque_piece_percent": 31, "daylight_through_a_10_nm_film_percent": 37, "width_of_hyperbolic_range_eV": 0.0, "absorption_of_a_small_sphere_in_water_um2_per_um3": {"400 to 700 nm": 27, "700 to 1350 nm": 4.1}, "mean_interband_ε2_from_800_to_2500_nm": 35}, "structure": {"cell": {"a": 4.52, "c": 26.108}, "sites": [["Ca", "3a", 0, 0, 0], ["Sc", "3b", 0, 0, 0.5], ["Au", "6c", 0, 0, 0.1204], ["Au", "6c", 0, 0, 0.3951], ["Al", "6c", 0, 0, 0.241]], "relaxed_in": "r²SCAN", "starting_structure": "a calculated one from the Alexandria database"}, "ground_state": {"method": "r²SCAN", "program": "dft", "energy_above_hull_meV_per_atom": 84, "magnetic_order": "none"}, "notes_on_the_results": {"notes": ["The free electrons' plasma energy is 5.72 eV (6.1 across c and 4.8 along c). The plasmon is given for light polarised across c, where the crystal conducts best. That polarisation's ε₁ first rises through zero at 3.47 eV, but with an ε₂ of 6.6 that is too damped to count as a plasmon. The lowest zero that is sharp, or has little loss, is the plasmon at 12.32 eV.", "Up to 8 eV, the mean ε₂ of the transitions between bands has a local peak of 7.5 at 5.3 eV. For light polarised across c, the ε₂ of the transitions between bands is already over 1 at 0.3 eV, the lowest energy that is looked at, so no onset is given. A clear window, in which it stays under 1 just above the plasmon, is looked for only where the plasmon lies under 5 eV.", "At 633 nm, by axis, ε is −12 + 9.4i across c and −5.1 + 16i along c. Depending on the polarisation, it reflects 73% across c and 57% along c, a contrast of 16 points.", "Between 0.5 and 5 eV, a small sphere of it in water absorbs with its most prominent peak at 4.13 eV, where its cross-section for each volume is 62 μm² per μm³ and ε is −1.5 + 4.1i for the polarisation that absorbs most. The sphere's plasmon needs ε₁ near −3.5 and a small ε₂.", "From 3.48 eV to 4.02 eV, ε₁ is negative for one polarisation and positive for another, and that is the widest of several such stretches. But to count as hyperbolic it has to be larger in size than ε₂ in both, and no such range is 0.05 eV wide. Within that stretch it comes nearest at 3.84 eV, where ε is 0.71 + 7.3i across c and −1.5 + 5.2i along c."]}, "run_times": {"this_property": ["r²SCAN single point with independent-particle optics (8 atoms, 400 k-points, 108 bands, k·p interpolation between the k-points): 61 s on 4 vCPUs (Intel Xeon)."]}}